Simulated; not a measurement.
{"formula": "InAl4Sb5", "space_group": "Imm2", "property": "Seebeck coefficient against doping and temperature", "of": {"carriers": "holes"}, "method": {"name": "Boltzmann equation at a constant relaxation time, on HSE06's bands with spin–orbit coupling, as our own script fitted them to its levels and r²SCAN's", "program": "The DFT code and BoltzTraP2 26.3.1"}, "notes": ["BoltzTraP2 interpolated the bands from 498 k-points that symmetry leaves distinct, and misses further points near the edges by about 1 meV.", "Each mass is that of one parabolic band with as many holes and the same conductivity or Seebeck coefficient.", "The values without an axis are for grains of all orientations side by side.", "While one sign of carrier conducts, the coefficient depends on how the relaxation time changes with energy, and not on its length. The second set of values has scattering in proportion to the density of states, which in doped crystals missed measurements by more, nearly always falling short, and sometimes had the wrong sign.", "Doping only moves the Fermi level in the static crystal's bands, which is crude at 10²¹ per cm³. Phonon drag and polarons are left out, and whether the crystal can be so doped or so heated isn't calculated.", "The remaining notes are on the crystal's structure and ground state.", "The gap in r²SCAN+rVV10 is typically 20 to 30% too narrow, by our tests.", "With spin–orbit coupling a gap in r²SCAN+rVV10 is usually too narrow, so it needn't be nearer the real one than the gap without."], "caution": "Some of these results are doubtful; see the notes after them.", "values": {"net_doping_per_cm3": [1e+18, 1e+19, 1e+20, 1e+21], "seebeck_coefficient_microvolt_per_K": {"300 K": [389, 214, 90, 22], "600 K": [517, 323, 153, 46], "900 K": [580, 384, 200, 71]}, "seebeck_coefficient_with_scattering_by_density_of_states_microvolt_per_K": {"300 K": [285, 120, 46, -3], "600 K": [417, 229, 92, 5], "900 K": [492, 298, 132, 17]}, "seebeck_coefficient_by_axis_microvolt_per_K": {"a": {"300 K": [372, 198, 90, 20], "600 K": [505, 312, 147, 43], "900 K": [570, 374, 190, 67]}, "b": {"300 K": [416, 240, 92, 23], "600 K": [535, 340, 162, 49], "900 K": [596, 399, 212, 76]}, "c": {"300 K": [410, 229, 90, 23], "600 K": [526, 331, 156, 48], "900 K": [587, 391, 205, 72]}}, "conductivity_over_relaxation_time_1e18_per_ohm_m_s": {"300 K": [0.082, 0.76, 6.7, 44], "600 K": [0.069, 0.68, 6.3, 44], "900 K": [0.062, 0.62, 5.9, 43]}, "conductivity_over_relaxation_time_by_axis_1e18_per_ohm_m_s": {"a": {"300 K": [0.14, 1.3, 9.6, 52], "600 K": [0.11, 1.0, 9.1, 53], "900 K": [0.091, 0.9, 8.2, 53]}, "b": {"300 K": [0.038, 0.38, 4.1, 34], "600 K": [0.039, 0.39, 3.9, 33], "900 K": [0.038, 0.38, 3.8, 32]}, "c": {"300 K": [0.066, 0.65, 6.2, 46], "600 K": [0.062, 0.62, 5.9, 45], "900 K": [0.058, 0.58, 5.6, 44]}}, "undoped_seebeck_coefficient_microvolt_per_K": {"900 K": -168}, "undoped_seebeck_coefficient_with_scattering_by_density_of_states_microvolt_per_K": {"900 K": 411}, "undoped_seebeck_coefficient_by_axis_microvolt_per_K": {"a": {"900 K": -35}, "b": {"900 K": -341}, "c": {"900 K": -204}}, "undoped_conductivity_over_relaxation_time_1e18_per_ohm_m_s": {"900 K": 0.0015}, "undoped_conductivity_over_relaxation_time_by_axis_1e18_per_ohm_m_s": {"a": {"900 K": 0.0019}, "b": {"900 K": 0.0012}, "c": {"900 K": 0.0015}}, "undoped_carriers_of_each_sign_per_cm3": {"900 K": 1.1e+16}, "fermi_level_below_the_valence_band_top_eV": {"300 K": [-0.04, 0.03, 0.14, 0.48], "600 K": [-0.16, -0.04, 0.12, 0.47], "900 K": [-0.31, -0.13, 0.08, 0.45]}, "conductivity_mass_in_electron_masses": {"300 K": [0.34, 0.37, 0.42, 0.64], "600 K": [0.41, 0.41, 0.45, 0.65], "900 K": [0.45, 0.46, 0.48, 0.66]}, "seebeck_mass_in_electron_masses": {"300 K": [0.44, 0.5, 0.69, 0.73], "600 K": [0.6, 0.61, 0.68, 0.77], "900 K": [0.66, 0.66, 0.69, 0.81]}, "highest_power_factor_over_relaxation_time_1e10_W_per_m_K2_s": {"300 K": 5.5, "600 K": 15, "900 K": 25}, "doping_at_that_power_factor_per_cm3": {"300 K": 8e+19, "600 K": 1e+20, "900 K": 2e+20}, "seebeck_coefficient_at_that_power_factor_microvolt_per_K": {"300 K": 99, "600 K": 138, "900 K": 146}, "with_a_coefficient_of_at_least_100_microvolt_per_K": {"highest_power_factor_over_relaxation_time_1e10_W_per_m_K2_s": {"300 K": 5.4}, "doping_at_that_power_factor_per_cm3": {"300 K": 8e+19}, "seebeck_coefficient_at_that_power_factor_microvolt_per_K": {"300 K": 101}}, "gap_of_these_bands_eV": 1.41}, "structure": {"cell": {"a": 4.401, "b": 22.021, "c": 6.23}, "sites": [["In", "2a", 0, 0, 0], ["Al", "4d", 0, 0.2021, 0.0005], ["Al", "4d", 0, 0.3975, 0.9989], ["Sb", "2b", 0, 0.5, 0.2244], ["Sb", "4d", 0, 0.1053, 0.2564], ["Sb", "4d", 0, 0.3, 0.2548]], "relaxed_in": "r²SCAN+rVV10", "starting_structure": "a calculated one, made by putting other elements into a structure from the Materials Project or the Crystallography Open Database and relaxing it with the learned potential PET-OMat"}, "ground_state": {"method": "r²SCAN+rVV10", "program": "dft", "energy_above_hull_meV_per_atom": 3, "magnetic_order": "none"}, "notes_on_the_results": {"notes": ["The bands are r²SCAN's, corrected by a fit to HSE06's own levels at 38 k-points. Near the edges the fit misses a point that is left out of it by about 8 meV, on average.", "The bands have a gap of 1.41 eV, against a gap of 1.16 eV in r²SCAN with spin–orbit coupling.", "Within 0.3 eV of their top, the valence bands have maxima at Γ (one valley) and at Γ (one valley, 0.07 eV lower). Near the conduction band's bottom the fit misses one of HSE06's own levels by 32 meV.", "The undoped values hang on the gap, and the coefficient above all on the assumption that electrons and holes have the same relaxation time. At 900 K the two sets disagree even in its sign, so the bands alone don't settle it. At 900 K they hold only for a perfect crystal, since a real one's defects can outnumber so few carriers. At 300 and 600 K the gap is too wide for the sums to give them.", "The highest power factor is sought among the dopings of 10¹⁷ to 10²¹ per cm³ that give the coefficient the carriers' own sign, and leave the Fermi level within 0.5 eV of the gap. At 300 K its coefficient is under 100 μV/K in size, so the carriers' own conduction of heat would leave a poor thermoelectric."], "on_the_method": {"known_error": "In our only tests with gaps over 1 eV in r²SCAN, on three oxides and TiCoSb, whose gaps reach 2.2 eV, it fell short of all 14 measured coefficients, typically by a third."}}, "run_times": {"this_property": ["r²SCAN single point, 2 runs (10 atoms): 10 s (25 k-points) and 25 s (120 k-points) on 4 vCPUs (Intel Xeon).", "r²SCAN single point with band energies, 4 runs (10 atoms, 25 k-points): from 6 s (bands at 7 k-points) to 62 s (bands at 63 k-points) on 4 vCPUs, summing to 1.7 min.", "r²SCAN+SOC single point with band energies, 9 runs (10 atoms, 25 k-points): from 8 s (bands at 6 k-points) to 69 s (bands at 133 k-points) on 16 vCPUs, summing to 5.0 min.", "Gaussian-process model of a hybrid's correction to the bands, 3 runs: 3 s each on 4 vCPUs (AMD EPYC), summing to 9 s.", "HSE06+SOC single point with band energies, 2 runs (10 atoms, 15 k-points, light settings): 3.8 min (bands at 14 k-points) and 5.3 min (bands at 18 k-points) on 16 vCPUs (AMD EPYC).", "BoltzTraP2, band interpolation and Boltzmann transport (10 atoms, 22 bands, 498 irreducible k-points): 15 s on 4 vCPUs (AMD EPYC).", "BoltzTraP2, band interpolation and search for valleys (10 atoms, 22 bands, 498 irreducible k-points): 12 s on 4 vCPUs (AMD EPYC).", "Together these used 3.9 vCPU-hours."]}}